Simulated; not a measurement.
{"layers_of": "EtCp", "formula": "C7H9", "series": "Only the coverage changes.", "abbreviations": {"EtCp": "ethylcyclopentadienyl, C7H9"}, "face": "NiSi(111)", "about": "Part of a network of reactions for the thermal atomic layer deposition of NiSi on itself. The slab was cut from the crystal at rev-vdW-DF2's lattice (a = 5.156, b = 3.364, c = 5.600 Å), and is 8.2 Å thick, with its lowest 57% of atoms held and Ni and Si outermost. In rev-vdW-DF2 it had the lowest surface energy, by only 1 to 3%, of 39 endings of 9 low-index faces that aren't polar, each in its smallest cell, at chemical potentials midway between those of the film's equilibria with its two neighbouring solids. In rev-vdW-DF2's tests of this slab with Cl, CO and an adatom, a finer k-mesh than the energies' moved an energy of adsorption by up to 0.01 eV (0.8%), a wider cell (where the site was the same) by 0.009 eV (0.7%), and more held layers by 0.03 eV (2.3%), where the percentages are of those energies' mean size.", "method": "Plane-wave PAW DFT in our DFT code. rev-vdW-DF2 made the structures and vibrations, from starts that learned potentials proposed, and r²SCAN+rVV10, optB88-vdW and RPBE are single points on those structures. optB88-vdW is close kin to rev-vdW-DF2, so their agreement shows little. RPBE has no dispersion, so it binds large fragments too weakly, to the slab and to each other. A star marks what is adsorbed. Energies are electronic, with no zero-point energy unless they say so. PET-MAD ran with D3 dispersion. The slab is Ni42Si48, with its lowest 51 atoms held, in a cell of 1.16 nm² by 27.5 Å, with a dipole correction. Its k-mesh is 2×2 shifted for structures and 3×3 shifted for energies, which are extrapolated from a Gaussian smearing of 0.2 eV. Each energy had a search for lower electronic states. rev-vdW-DF2's also tested for a magnet, and the other methods have spin only where it found one. Each layer is the lowest that was found with every copy whole and touching the slab, and with no atom of the slab over about 1.8 Å from its site. It has to repeat with the cell, so an order that doesn't fit is missed. Copies may not come within bonding distance, of about 1.25 single bonds, except by metal, Si or B atoms, or as bare P. Nothing here tests a layer against breaking up, or against a compound of the film. The cell holds only a few copies, and some counts can't pack evenly in it. So where the binding jumps, and by how much, depends on the cell as well as on the ligand. ", "known_errors": ["Against 9 binding energies of H, O and small molecules on Ru, Rh and Ir, derived from measurements, the mean absolute error was 0.33 eV (29% of the mean size) in rev-vdW-DF2, 0.49 (43%) in r²SCAN+rVV10, 0.33 (29%) in optB88-vdW and 0.29 (25%) in RPBE. In rev-vdW-DF2, all of them were too strong. RPBE's error is mostly that of NH₃ and two alkanes, which it binds too weakly or not at all. In rev-vdW-DF2, 7 differences between them of over 0.2 eV (0.61 on average) were 25% off, and 100% had the right sign. So rev-vdW-DF2 missed our pass mark (0.2 eV and 25%, with differences under 50% off and 85% right in sign). Trends between faces are barely tested. No measured case had a halogen, a precursor or a large ligand, or was on Mo or a compound.", "Against the 7 densest layers seen in vacuum on Ru and Rh, the mean absolute error was 0.10 of a layer (17% of the mean size) in rev-vdW-DF2, 0.14 (23%) in r²SCAN+rVV10, 0.10 (17%) in optB88-vdW and 0.08 (14%) in RPBE. Ours end where one more molecule binds by under 30 kT, partly at assumed temperatures, and Cl's and Br's were 56% and 31% too dense in rev-vdW-DF2, though slow sticking may limit the measured ones. Against 2 measured falls of binding with coverage on Ru, the mean absolute error was 0.18 eV (41% of the mean size) in rev-vdW-DF2, 0.15 (34%) in r²SCAN+rVV10, 0.18 (40%) in optB88-vdW and 0.07 (16%) in RPBE. So rev-vdW-DF2 met our pass mark (20% in the layers, and 0.2 eV and 50% in the falls). No measured case was of a large ligand, or on Mo or a compound.", "For 42 random fragments and faces, a search twice as long from another seed differed by 0.010 eV a copy on average over 216 counts (4% of their mean change with coverage), and 0.24 at worst, where no atom of the slab had moved by over 0.8 Å. Where one had, it was 0.037 eV a copy on average over 69 counts (11% of their mean change with coverage), and 0.23 at worst.", "In 54 random cases with no spin in the narrower cells, VASP's r²SCAN+rVV10 gave the changes in a copy's mean energy with coverage within 0.011 eV of this program's on average (2.4% of their mean size), and 0.05 eV at worst."], "search": "At each count the learned potential PET-MAD began 80 to 128 relaxations, of ordered and random arrangements and of changes to the lowest. Another learned potential also ranked the lowest, with short anneals. DFT relaxed up to 5 of each count, and a lower one may exist.", "reaction": "7 CH4(g) → (EtCp)* + 9.5 H2(g)", "how_to_read": "A further copy's energy is the mean for those added since the row before. Structures have z from the clean slab's highest atom, and leave out H. Distances between copies leave out H.", "clean_face_in_rev-vdW-DF2": {"sides_Å": [[12.21, 0.0], [-3.64, 9.48]], "repeats_of_its_smallest_cell": 3, "work_function_eV": 4.92, "highest_atoms_Å": "Ni -0.80 9.46 -1.69; Ni 4.48 6.30 -1.69; Ni 9.76 3.14 -1.69; Ni 3.29 2.61 -1.37; Ni 4.93 8.94 -1.37; Ni -2.00 5.78 -1.37; Si 1.27 3.45 -0.60; Si 6.56 0.29 -0.60; Si 8.20 6.61 -0.60; Ni 5.72 2.53 -0.51; Ni 7.36 8.85 -0.51; Ni 0.44 5.69 -0.52; Si 0.93 0.04 -0.30; Si 2.57 6.36 -0.30; Si 7.86 3.20 -0.30; Si 4.21 4.40 -0.20; Si 9.50 1.24 -0.20; Si -1.07 7.57 -0.20; Ni 1.14 8.19 -0.25; Ni 6.43 5.03 -0.25; Ni -0.50 1.86 -0.25; Si 4.20 0.91 0.00; Si 5.84 7.23 0.00; Si -1.08 4.07 0.00"}, "layers": [{"copies": 1, "per_nm²": 0.9, "each_further_copy_eV": {"rev-vdW-DF2": 5.17, "r²SCAN+rVV10": 5.8, "optB88-vdW": 5.17, "RPBE": 7.43, "range": "2.26 eV, 38% of their mean size (0.63 eV without RPBE)", "signs": "agree"}, "in_rev-vdW-DF2": {"copies_by_their_bonds": {"C to 1 Si (×3)": 1}, "bonds_to_the_slab_Å": {"C–Si": "1.92 to 1.96"}, "mean_bader_charge_e": -1.7, "work_function_eV": 4.15, "largest_move_of_a_slab_atom_Å": 0.41, "structure_Å": "C 8.15 5.19 3.19; C 7.21 6.35 2.90; C 5.92 5.99 2.23; C 4.99 7.06 1.71; C 3.62 6.36 1.53; C 3.96 4.84 1.52; C 5.36 4.76 2.06"}}, {"copies": 2, "per_nm²": 1.7, "each_further_copy_eV": {"rev-vdW-DF2": 5.31, "r²SCAN+rVV10": 5.98, "optB88-vdW": 5.21, "RPBE": 7.55, "range": "2.34 eV, 39% of their mean size (0.77 eV without RPBE)", "signs": "agree"}, "mean_of_all_copies_eV": {"rev-vdW-DF2": 5.24, "r²SCAN+rVV10": 5.89, "optB88-vdW": 5.19, "RPBE": 7.49}, "in_rev-vdW-DF2": {"copies_by_their_bonds": {"C to 1 Si (×3)": 2}, "bonds_to_the_slab_Å": {"C–Si": "1.93 to 1.96"}, "to_the_nearest_other_copy_Å": "3.81", "mean_bader_charge_e": -1.74, "work_function_eV": 3.97, "largest_move_of_a_slab_atom_Å": 0.41, "structure_Å": "C 9.62 -0.43 3.83; C 10.72 0.35 3.10; C 10.26 1.64 2.50; C 10.88 2.84 2.55; C 10.16 3.89 1.75; C 8.77 3.24 1.50; C 9.04 1.72 1.62; C 1.77 6.63 3.50; C 0.37 6.60 2.90; C -0.10 7.90 2.33; C 0.52 9.10 2.36; C -0.28 10.19 1.70; C -1.68 9.54 1.51; C -1.41 8.01 1.58"}}, {"copies": 3, "per_nm²": 2.6, "each_further_copy_eV": {"rev-vdW-DF2": 5.3, "r²SCAN+rVV10": 6.03, "optB88-vdW": 5.18, "RPBE": 7.66, "range": "2.48 eV, 41% of their mean size (0.85 eV without RPBE)", "signs": "agree"}, "mean_of_all_copies_eV": {"rev-vdW-DF2": 5.26, "r²SCAN+rVV10": 5.94, "optB88-vdW": 5.18, "RPBE": 7.55}, "in_rev-vdW-DF2": {"copies_by_their_bonds": {"C to 1 Si (×3)": 3}, "bonds_to_the_slab_Å": {"C–Si": "1.95 to 1.96"}, "to_the_nearest_other_copy_Å": "3.99", "mean_bader_charge_e": -1.76, "work_function_eV": 3.71, "largest_move_of_a_slab_atom_Å": 0.37, "structure_Å": "C 1.59 10.55 4.29; C 1.74 9.55 3.13; C 0.44 9.22 2.47; C -0.37 10.25 1.73; C -1.74 9.55 1.50; C -1.43 8.03 1.60; C -0.13 8.00 2.36; C 12.16 4.22 4.29; C 12.31 3.23 3.13; C 11.01 2.89 2.47; C 10.20 3.93 1.73; C 8.82 3.23 1.50; C 9.14 1.71 1.60; C 10.43 1.67 2.37; C 6.87 7.38 4.30; C 7.02 6.39 3.13; C 5.73 6.06 2.47; C 5.15 4.84 2.36; C 3.86 4.87 1.60; C 3.54 6.39 1.50; C 4.91 7.09 1.73"}}, {"copies": 4, "per_nm²": 3.5, "each_further_copy_eV": {"rev-vdW-DF2": 7.87, "r²SCAN+rVV10": 8.81, "optB88-vdW": 7.57, "RPBE": 10.04, "range": "2.47 eV, 29% of their mean size (1.24 eV without RPBE)", "signs": "agree"}, "mean_of_all_copies_eV": {"rev-vdW-DF2": 5.91, "r²SCAN+rVV10": 6.65, "optB88-vdW": 5.78, "RPBE": 8.17}, "in_rev-vdW-DF2": {"copies_by_their_bonds": {"C to 1 Si (×3)": 2, "C to 1 Si": 2}, "bonds_to_the_slab_Å": {"C–Si": "1.92 to 1.99"}, "to_the_nearest_other_copy_Å": "3.15 to 3.46", "mean_bader_charge_e": -1.18, "work_function_eV": 3.81, "largest_move_of_a_slab_atom_Å": 0.38, "structure_Å": "C 10.04 0.46 4.64; C 10.96 0.80 3.46; C 10.39 1.89 2.60; C 10.87 3.15 2.58; C 10.10 4.05 1.68; C 8.78 3.27 1.48; C 9.16 1.78 1.71; C -0.38 6.33 4.24; C 0.32 6.62 2.91; C -0.15 7.89 2.29; C 0.49 9.09 2.29; C -0.32 10.18 1.66; C -1.72 9.54 1.47; C -1.47 8.01 1.57; C 2.87 7.99 5.50; C 3.55 6.71 5.00; C 4.55 6.94 3.90; C 4.36 7.62 2.72; C 5.64 7.65 1.96; C 6.58 6.88 2.82; C 5.92 6.47 3.94; C 2.30 3.18 6.21; C 2.05 2.67 4.79; C 2.99 3.25 3.77; C 4.44 3.07 3.82; C 5.00 3.69 2.76; C 3.94 4.35 1.95; C 2.69 3.98 2.66"}}, {"copies": 5, "per_nm²": 4.3, "each_further_copy_eV": {"rev-vdW-DF2": 8.58, "r²SCAN+rVV10": 9.47, "optB88-vdW": 8.35, "RPBE": 11.09, "range": "2.74 eV, 29% of their mean size (1.12 eV without RPBE)", "signs": "agree"}, "mean_of_all_copies_eV": {"rev-vdW-DF2": 6.45, "r²SCAN+rVV10": 7.22, "optB88-vdW": 6.29, "RPBE": 8.75}, "in_rev-vdW-DF2": {"copies_by_their_bonds": {"C to 1 Si": 3, "C to 1 Si (×3)": 2}, "bonds_to_the_slab_Å": {"C–Si": "1.89 to 2.05"}, "to_the_nearest_other_copy_Å": "3.16 to 3.24", "mean_bader_charge_e": -1.02, "work_function_eV": 3.74, "largest_move_of_a_slab_atom_Å": 0.47, "structure_Å": "C 2.57 2.14 6.01; C 3.65 1.08 5.79; C 4.25 1.07 4.41; C 5.39 0.25 4.04; C 5.69 0.45 2.73; C 4.75 1.46 2.15; C 3.86 1.78 3.32; C 9.89 1.68 5.40; C 9.50 1.08 4.05; C 9.68 1.99 2.88; C 10.32 3.18 2.88; C 9.97 4.01 1.68; C 8.62 3.34 1.31; C 8.87 1.85 1.62; C 4.98 5.21 6.14; C 4.20 5.77 4.94; C 5.09 6.16 3.80; C 5.11 7.37 3.14; C 6.14 7.36 2.10; C 6.76 6.00 2.23; C 6.08 5.31 3.20; C 0.22 6.18 4.39; C 1.11 6.65 3.25; C 1.68 5.58 2.41; C 2.86 5.81 1.53; C 3.40 4.40 1.28; C 2.13 3.54 1.34; C 1.29 4.28 2.31; C -2.94 7.09 6.21; C -3.33 6.85 4.75; C -2.96 7.97 3.83; C -3.35 9.36 4.06; C -2.92 10.14 3.04; C -2.19 9.29 2.06; C -2.27 7.93 2.65"}}, {"copies": 6, "per_nm²": 5.2, "each_further_copy_eV": {"rev-vdW-DF2": 8.94, "r²SCAN+rVV10": 10.0, "optB88-vdW": 8.5, "RPBE": 11.59, "range": "3.09 eV, 32% of their mean size (1.50 eV without RPBE)", "signs": "agree"}, "mean_of_all_copies_eV": {"rev-vdW-DF2": 6.86, "r²SCAN+rVV10": 7.68, "optB88-vdW": 6.66, "RPBE": 9.23}, "in_rev-vdW-DF2": {"copies_by_their_bonds": {"C to 1 Si": 6}, "bonds_to_the_slab_Å": {"C–Si": "1.94 to 1.98"}, "to_the_nearest_other_copy_Å": "3.04", "mean_bader_charge_e": -0.6, "work_function_eV": 3.91, "largest_move_of_a_slab_atom_Å": 0.27, "structure_Å": "C 10.01 5.36 6.53; C 9.33 4.97 5.21; C 10.26 4.69 4.07; C 11.34 3.70 4.10; C 12.00 3.70 2.91; C 11.36 4.70 2.01; C 10.27 5.27 2.83; C 3.09 2.20 6.53; C 2.41 1.81 5.21; C 3.34 1.53 4.07; C 4.41 0.54 4.10; C 5.07 0.54 2.91; C 4.44 1.53 2.01; C 3.34 2.11 2.83; C 4.73 8.52 6.53; C 4.05 8.13 5.21; C 4.98 7.85 4.07; C 6.05 6.86 4.10; C 6.71 6.86 2.91; C 6.08 7.86 2.01; C 4.99 8.43 2.83; C 8.27 8.65 6.35; C 7.88 9.49 5.14; C 8.73 9.27 3.92; C 8.68 10.00 2.76; C 9.81 9.61 1.88; C 10.46 8.51 2.61; C 9.83 8.33 3.80; C 1.35 5.49 6.35; C 0.95 6.33 5.14; C 1.80 6.11 3.92; C 1.75 6.83 2.76; C 2.88 6.45 1.88; C 3.54 5.35 2.61; C 2.90 5.17 3.80; C 6.63 2.33 6.35; C 6.24 3.17 5.14; C 7.08 2.95 3.92; C 7.03 3.67 2.76; C 8.16 3.29 1.88; C 8.82 2.18 2.61; C 8.18 2.01 3.80"}}], "denser_layers": "The search stopped once further copies bound over 3.5 eV more weakly than a lone one on PET-MAD. Beyond 5 in the cell further copies bind over 3.5 eV more weakly than a lone one in rev-vdW-DF2, so those rows are forced packings. A real layer may saturate well before that.", "whether_the_methods_agree_on_further_copies": {"margin_eV": 0.05, "on_each_member's_sign": {"agree": 6, "disagree": 0}, "on_each_pair's_order": {"agree": 12, "disagree": 0, "too_close_to_tell": 3}}, "run_times": ["a search for a fragment's layers with the learned potential PET-MAD (186 atoms): 6,662 s on 16 vCPUs (AMD EPYC).", "anneals by molecular dynamics, and relaxations with a learned potential, and not DFT, 6 runs (106 to 186 atoms): 86 to 131 s each on one shared H100.", "relaxations with a learned potential, and not DFT, 6 runs (106 to 186 atoms): 2 to 4 s each on one shared H100.", "rev-vdW-DF2 relaxation of a slab in our DFT code, 26 runs (90 to 186 atoms): 40 to 631 s each on 16 vCPUs (AMD EPYC, Intel Xeon).", "rev-vdW-DF2 single point on a slab in our DFT code, with a search for lower electronic states, 8 runs (90 to 186 atoms): 25 to 708 s each on 16 vCPUs (AMD EPYC).", "r²SCAN+rVV10 single point on a slab in our DFT code, with a search for lower electronic states, 7 runs (90 to 186 atoms): 171 to 379 s each on 16 vCPUs (AMD EPYC, Intel Xeon).", "optB88-vdW single point on a slab in our DFT code, with a search for lower electronic states, 7 runs (90 to 186 atoms): 38 to 152 s each on 16 vCPUs (AMD EPYC, Intel Xeon).", "RPBE single point on a slab in our DFT code, with a search for lower electronic states, 7 runs (90 to 186 atoms): 40 to 121 s each on 16 vCPUs (AMD EPYC, Intel Xeon)."]}